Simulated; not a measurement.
{"formula": "Cs2SnS2", "space_group": "P2_1/c", "property": "Mössbauer parameters", "of": {"nucleus": "119Sn"}, "method": {"name": "r²SCAN+rVV10", "program": "dft", "known_error": "In our tests its isomer shifts missed 27 measured ones by 0.12 mm/s on average, and its splittings were typically a quarter off, and too large for tin(II)."}, "notes": ["The parameters are for atoms at rest. Velocities are for the γ ray of 23.87 keV. The splitting has the sign of eQVzz, for the excited level's tabulated quadrupole moment Q of −132 mb (Stone, IAEA, INDC(NDS)-0833, 2021).", "The isomer shift is against CaSnO₃ or SnO₂, from the density at the nucleus by a straight line that is fitted to the measured shifts of 27 sites. How well it ranks similar crystals hasn't been tested.", "Spin–orbit coupling is left out, which can move the gradients at and beside Sn. In our tests it moved some heavy elements' by next to nothing, and Bi's in Bi₂Se₃ by over half.", "The remaining notes are on the crystal's structure and ground state.", "The gap in r²SCAN+rVV10 is typically 20 to 30% too narrow, by our tests."], "structure": {"cell": {"a": 9.967, "b": 8.734, "c": 9.061, "beta": 110.79}, "sites": [["Cs", "4e", 0.0553, 0.2127, 0.0373], ["Cs", "4e", 0.3148, 0.6266, 0.9736], ["Sn", "4e", 0.3514, 0.1222, 0.9017], ["S", "4e", 0.1416, 0.544, 0.2562], ["S", "4e", 0.4393, 0.5167, 0.6683]], "relaxed_in": "r²SCAN+rVV10", "starting_structure": "a calculated one from the Alexandria database"}, "values": {"sites": {"Sn": {"isomer_shift_mm_per_s": 2.59, "quadrupole_splitting_mm_per_s": 1.63, "Vzz_1e21_V_per_m2": -18.6, "asymmetry": 0.58, "Vzz_axis": "at 54° to its shortest bond (to S)"}}}, "ground_state": {"method": "r²SCAN+rVV10", "program": "dft", "energy_above_hull_meV_per_atom": 75, "magnetic_order": "none"}, "notes_on_the_results": {"notes": ["By Löwdin's projections, Sn's valence shell holds 1.54 s and 1.99 p electrons, of which the p orbital along the axis of Vzz holds 0.85 electrons, and the two across it 0.57 each on average. These counts move charge from anions to cations, so they compare only between sites with like neighbours, and to about 0.03 electron. In our tests such counts followed large changes of a gradient, but not always those of about 10%. In a few test crystals an s electron was worth about +3.6 mm/s of shift, and a p electron −0.4."]}, "run_times": {"this_property": ["r²SCAN+rVV10 single point with electric field gradients (20 atoms, 60 k-points): 29 s on 16 vCPUs (Intel Xeon).", "r²SCAN+rVV10 single point (20 atoms, 60 k-points): 32 s on 16 vCPUs (Intel Xeon).", "Together these used 16 vCPU-minutes."]}}